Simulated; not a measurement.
{"formula": "La2Mg2Co15", "space_group": "R-3m", "property": "magnetic ground state among collinear orders", "method": {"name": "r²SCAN", "program": "dft", "known_error": "On metals of V to Ni other than oxides and halides in our tests, it told rightly whether a magnet has a net moment or is an antiferromagnet in 82 of 96, made strong magnets' net moments 14% too large on average, and gave moments to 13 of 22 that have no magnetic order. Its competing phases and elements may have used any of our builds. Put on one zero, their energies agreed within 0.13 meV per atom in nine of ten, but about one magnetic run in fifty ended in another state."}, "notes": ["The moments are spins alone, and a site's is that within a sphere whose radius is about 0.4 of its atom's shortest bond.", "A label such as Co1 counts that element's sites, in the structure's order.", "Moments that are too large can reverse the polarisation's sign, as they do in iron.", "r²SCAN puts the magnetic metals Cr, Fe and Co too low in energy beside many of their compounds, so one that has been made can seem unstable, most of all where that element is among its competing phases.", "In our tests r²SCAN made most magnetic metals' net moments too large, a few by over half. A weak moment can be several times too large, and even a large one may not be real."], "caution": "Some of these results are doubtful; see the notes after them.", "structure": {"cell": {"a": 8.568, "c": 12.316}, "sites": [["La", "6c", 0, 0, 0.3538], ["Mg", "6c", 0, 0, 0.1045], ["Co", "9d", 0.5, 0, 0.5], ["Co", "18f", 0.2846, 0, 0], ["Co", "18h", 0.1674, 0.8326, 0.4879]], "relaxed_in": "r²SCAN", "starting_structure": "a calculated one from the Alexandria database"}, "values": {"magnetic_order": "ferromagnetic", "kind_of_order_is_decided_in_this_method": true, "net_moment_μB_per_formula_unit": 23.87, "magnetisation_T": 1.07, "site_moments_μB": {"La": -0.26, "Mg": -0.09, "Co1": 1.82, "Co2": 1.9, "Co3": 1.79}, "spin_polarisation_at_fermi_level_percent": -61, "list_of_orders": [{"order": "parallel spins", "energy_meV_per_magnetic_atom": 0}, {"order": "spins opposed in half of the Co1–Co2 pairs at 2.41 Å, none of the Co2–Co2 pairs at 2.44 Å and none of the Co1–Co3 pairs at 2.47 Å", "energy_meV_per_magnetic_atom": 139}, {"order": "spins opposed in none of the Co1–Co2 pairs at 2.41 Å, none of the Co2–Co2 pairs at 2.44 Å and all of the Co1–Co3 pairs at 2.47 Å", "energy_meV_per_magnetic_atom": 174}]}, "ground_state": {"method": "r²SCAN", "program": "dft", "energy_above_hull_meV_per_atom": 89}, "notes_on_the_results": {"notes": ["By their coarse meshes of k-points, the list's energies can be several meV off.", "The polarisation is averaged over about 0.1 eV, and is negative since it favours the minority spin.", "The opposed moments on La are too small to count in the order's name, and over 0.5 μB they would make it ferrimagnetic.", "This is the lowest state found from 12 collinear starts. The list's distances and energies, per Co, are from rougher runs with fewer k-points, on the structure relaxed from parallel spins. With the two compared states relaxed and with the full k-points, the best other state lies 112 meV per Co higher. The list leaves out further states, from +188 up."]}}